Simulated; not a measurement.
{"formula": "K3AlP2", "space_group": "P-1", "property": "point defect", "of": {"defect": "Si on Al's site", "site": ["Al", "2i", 0.3434, 0.6114, 0.9904]}, "method": {"name": "DD-RSH-CAM supercell at one k-point, with the atoms held where r²SCAN+rVV10 left them after a search in PBEsol, and corrected for its size", "program": "VASP 6.6.1, with our DFT code for the band gap and the permittivities, and pydefect 0.10.1 for the correction", "known_error": "Seventeen donors' levels were 0.19 eV from measured ones on average, but the six deeper than 0.1 eV were 0.4 off and the worst 1.7."}, "notes": ["Charges from +1 to −1 were calculated, in a supercell of 96 atoms whose images lie 12.3 Å apart. There, at one mean-value k-point, away from Γ, VASP relaxed 13 defect structures with PBEsol, and then, with r²SCAN+rVV10, the best at each charge that the defect held. A relaxation stops, often at its first step in the second functional, once it is predicted to gain under 4 meV more in the first or 8 meV in the second, and that gain is counted. One that runs out of steps may have up to 50 meV left. The size correction (after Kumagai and Oba) uses a static permittivity of 8.7 to 13.0 by axis. Of three sites it is on the one that is lowest at a charge of +1, by 0.05 and 0.53 eV in PBEsol. Its other charges were started only there, and on another site its levels may differ. Of the four sites that Al has, only three were calculated.", "Only the nearest neighbours are listed, so longer bonds may be left out."], "caution": "Some of these results are doubtful; see the notes after them.", "values": {"host_band_gap_eV": 1.91, "stable_charges": [1, 0], "further_charges_may_be_stable": true, "transition_levels": [{"charges": "+1/0", "above_valence_band_eV": 1.63, "below_conduction_band_eV": 0.27}]}, "structure": {"cell": {"a": 8.789, "b": 11.744, "c": 15.141, "alpha": 72.58, "beta": 73.25, "gamma": 71.86}, "sites": [["K", "2i", 0.0134, 0.3792, 0.0851], ["K", "2i", 0.0092, 0.425, 0.6597], ["K", "2i", 0.0367, 0.0813, 0.2432], ["K", "2i", 0.1552, 0.0842, 0.807], ["K", "2i", 0.1785, 0.9197, 0.4719], ["K", "2i", 0.2809, 0.2485, 0.8818], ["K", "2i", 0.31, 0.7624, 0.1821], ["K", "2i", 0.3222, 0.398, 0.194], ["K", "2i", 0.326, 0.6217, 0.482], ["K", "2i", 0.3371, 0.573, 0.7448], ["K", "2i", 0.4642, 0.9004, 0.6504], ["K", "2i", 0.4796, 0.1075, 0.0874], ["Al", "2i", 0.0927, 0.8574, 0.9912], ["Al", "2i", 0.1399, 0.2669, 0.4462], ["Al", "2i", 0.3434, 0.6114, 0.9904], ["Al", "2i", 0.3491, 0.2213, 0.5748], ["P", "2i", 0.0126, 0.7072, 0.6568], ["P", "2i", 0.0911, 0.6615, 0.1056], ["P", "2i", 0.1363, 0.1286, 0.5918], ["P", "2i", 0.1722, 0.0128, 0.0377], ["P", "2i", 0.2805, 0.7803, 0.8576], ["P", "2i", 0.3422, 0.3688, 0.4307], ["P", "2i", 0.406, 0.4092, 0.9604], ["P", "2i", 0.4954, 0.828, 0.318]], "relaxed_in": "r²SCAN+rVV10", "starting_structure": "a measured one from the Crystallography Open Database"}, "ground_state": {"method": "r²SCAN+rVV10", "program": "our DFT code", "energy_above_hull_meV_per_atom": 0, "magnetic_order": "none"}, "notes_on_the_results": {"notes": ["VASP then ran DD-RSH-CAM on three of the defect's structures and on the perfect cell, with the atoms held. Those are the states that were stable in r²SCAN or might become so, and the hybrid hasn't tested any other charge. The valence-band top is the perfect cell's highest level, moved by r²SCAN's step from its k-point to the true top, and the gap of 1.9 eV is DD-RSH-CAM's by our DFT code. DD-RSH-CAM's share of exact exchange falls from 100% at short range to 20% at long range, which is the inverse of the crystal's electronic permittivity, and is half way between at 0.4 Å.", "A charge of −1 isn't counted, since its last carriers may belong to the host, and stay near the defect only in so small a cell. But it may be a real state of the defect.", "As the Fermi level rises through the gap, the defect's charge seems to go from +1 to 0, then −1. (+1/0) lies 1.63 eV above the valence-band top and 0.27 eV below the conduction-band bottom. (0/−1) isn't settled, and came out 1.79 eV above the valence-band top and 0.12 eV below the conduction-band bottom.", "Counting from the valence-band top, the study from r²SCAN+rVV10's energies, in HSE06's gap of 1.4 eV, has (+1/0) at 1.27 eV. That puts (+1/0) 0.13 eV below HSE06's conduction-band bottom.", "At a charge of +1, it has 4 P at 2.29 Å, where Al had 4 P at 2.42 to 2.44 Å. At a charge of 0, with one unpaired electron and 44% of the atoms' spin on two K, one Al and one P, it has 4 P at 2.29 Å, where Al had 4 P at 2.42 to 2.44 Å. At a charge of −1, it has 4 P at 2.29 Å, where Al had 4 P at 2.42 to 2.44 Å.", "At a charge of −1 at least one starting structure didn't settle, or rearranged the whole cell, and is left out. At a charge of −1 the extra electrons spread widely from each of the search's usual starting structures that settled in PBEsol, whose conduction band lies too low. So four distorted starting structures were relaxed again at a k-point where that band lies 0.33 eV higher. None gave a settled structure with those electrons localised in the gap. A DX centre isn't ruled out.", "The remaining notes are on the crystal's structure and ground state.", "An estimate puts this formula's other structure higher. It rests on a stored DFT result in our DFT code's r²SCAN, shifted by a fit to the scale of our DFT code's r²SCAN+rVV10. Only the shift depends on a structure that a learned potential relaxed.", "At its size, the gap in r²SCAN+rVV10 is typically 20 to 40% too narrow, by our tests, and can be under half the real one."]}, "run_times": {"this_property": ["Our DFT code, r²SCAN DFPT permittivity and Born charges with their ground state (48 atoms, 18 k-points, further k-points of its own for the field's response): 7.0 min on 16 vCPUs (Intel Xeon).", "Our DFT code, RPA@r²SCAN dielectric matrix at one q-point with its ground state (48 atoms, 1 k-point, 5,773 empty bands, 100 eV screening cutoff): 19 min on 16 vCPUs (Intel Xeon).", "Our DFT code, DD-RSH-CAM single point (48 atoms, 4 k-points): 2.9 min on 32 vCPUs (AMD EPYC).", "Our DFT code, r²SCAN single point, 2 runs (48 atoms): 13 s (8 k-points) and 27 s (32 k-points) on 16 vCPUs (AMD EPYC).", "Our DFT code, r²SCAN single point with band energies, 3 runs (48 atoms): from 16 s (8 k-points, bands at 7 k-points) to 35 s (8 k-points, bands at 40 k-points) on 16 vCPUs, summing to 72 s.", "Our DFT code, HSE06 single point (48 atoms, 4 k-points): 3.8 min on 32 vCPUs (Intel Xeon).", "Our DFT code, r²SCAN DFPT Γ-point phonons, permittivity and Born charges with their ground state (48 atoms, 18 k-points, further k-points of its own for the field's response): 13 min on 16 vCPUs (Intel Xeon).", "pydefect, finite-size charge corrections, 14 runs: 2 to 3 s each on 4 vCPUs, summing to 30 s.", "Its runs, timed or not, include those on the perfect crystal, and the semilocal search for the defect's structures."]}}